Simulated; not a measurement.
{"film": "amorphous In–Si oxide (In:Si = 5:1)", "defect": "an oxygen vacancy", "series": "Oxygen vacancies in amorphous In–Si oxide (In:Si = 5:1), from site to site", "method": "Plane-wave PAW DFT in our DFT code, at the one k-point (¼, ¼, ¼) and at the film's own fixed lattice. r²SCAN found the structures, with the middle of a smooth cutoff at 330 eV in the searches and then at 540 eV. HSE06, DD-PBE0 and HISS are single points at those structures, at 510 eV. DD-PBE0 has 1/ε∞ = 0.274 of exact exchange, by the film's calculated ε∞, and HISS is a double range-separated hybrid. An even number of electrons was relaxed without spin, and then tested for a lower magnetic state in r²SCAN, but in the hybrids only at saddles with a narrow gap. \"HSE06, relaxed\" is no single point, but has each structure converged again in HSE06. At each charge DFT relaxed starting structures about the site, and for a full shell that stayed there a learned potential proposed more. The lowest form at the site was taken, which needn't be the lowest in the cell. Where hops were searched, it then settled, step by step, into any lower minimum that it reaches with its electrons kept, either over less than 0.2 eV or, if that minimum is no hop away, by a way no higher than its lowest hop. Values are for the settled form unless they say otherwise. A vacancy lies at that O site of the perfect film which is left over when all O are matched to those by the least movement, so it can move while trapped electrons stay on some of the same metals. An ionised one often settles at another site, and its main level then includes that move. Annealing, which wasn't done, would let an ionised one find lower sites and the glass close up further about it, and so raise its levels. Where no other start held two electrons, some moved metals or an O by 1 to 3 Å to make room for them, and how fast such a form arises is unknown. A formation energy has the Fermi level at the conduction edge, counts O from ½O₂ and H from ½H₂ at rest, and has Kumagai and Oba's correction for a charge's images. A level (q/q′) is the Fermi level at which those charges tie. Levels are counted from the same method's conduction edge in the perfect cell, with its atoms at rest, so a negative one is in the gap and a positive one in the band. That edge is at Γ, from a 2×2×2 mesh. Electrons that spread over more than a quarter of the atoms are the band's, and give no value. Atoms' shares and charges, lengths and harmonic wavenumbers are r²SCAN's. A free energy adds the ideal gas and three modes for each atom that comes or goes, and no other change in the film's vibrations or edges. To see whether the glass itself had relaxed, each full shell's form was undone, with any missing O put back in the best of up to 25 holes. A form one hop away wasn't, and may include such a gain. It's the end of one of the lowest few hops, and others may end lower. A metal counts as bonded to O and to H within 2.65 and 2.45 Å for In and 2.15 and 1.95 Å for Si. A bond to O is broken or made if it passes that by 0.15 Å on both sides. Coordinates are in Å from the O, the vacant site, the H or the middle of two H.", "film's_making": "The film is modelled by 6 cubic and periodic cells of 155 atoms, with no surface and no hydrogen of their own. They're fully oxidised (In at +3, Si at +4), so no cation dopes them, and they have no carriers. A learned potential cooled each from a melt, at 30 K/ps from 1,900 to 700 K, at no pressure. Its cations began mixed at random, and cells so small can't show whether they would separate. r²SCAN relaxed the cells to zero pressure, though a cube keeps a shear stress, mostly of 1 to 2 GPa, and aged them: it put a vacancy (neutral, and +2) or a proton at each O, or a hydride beside each metal atom, relaxed, undid that and relaxed again, and kept forms that were over 0.04 eV lower with no O–O or metal–metal bond. A wider search can still find lower ones. A sputtered or ALD film isn't made so, and its structure may differ.", "known_errors": "A random sample of defects was repeated, across some tens of amorphous oxides of In or Sn with various other cations. At the same structures, 34 r²SCAN levels differed in VASP by 0.03 eV, and 70 formation energies by 0.05 (root mean squares; 2 and 4% of the gap). From each method's conduction edge, 136 levels lay on average 0.53 eV higher in r²SCAN than in the RPA with G₀W₀'s edge, and 0.38 higher in HSE06 (20 and 14% of G₀W₀'s gap). DD-PBE0's and HISS's differed from the RPA's by 2 and 4% of it (root mean squares), though their gaps are 19 and 23% wider. None of those was a one-electron level, or that of a hydroxyl's own search. The following tests are of the same methods in amorphous In–Ga–Zn oxides, and not in this film. At 34 sites r²SCAN's search was repeated with twice the effort and another seed. Of their 60 forms, 49 kept their energy within 0.05 eV. Seven came out lower, by up to 0.4 eV (about 30% of r²SCAN's gap), and four higher, by up to 0.75. Forms in five compositions were relaxed again in cells eight times as large, in r²SCAN at the lower cutoff and with no new search. Some bare vacancies then gave their electrons to the band, and fell by 0.4 to 1.5 eV (30% of r²SCAN's gap or more), so the small cell can hold forms that a film wouldn't. They were all three neutral ones whose filled level lay within 0.3 eV of the conduction edge, three of 13 from there to 0.7, and seven of nine at +1 within 0.6, but none of 13 deeper forms. With electrons kept at the defect, 39 levels moved by 0.05 eV (root mean square; 4% of that gap), and 81 formation energies by 0.06, but 20 others, in which more than five atoms move over 0.5 Å, by 0.18 (15%). Where the ionised vacancy barely stays at its site, how far it settles depends on the search. ", "lab_check": "Nothing that this method gives for defects in this film has been checked against measurements. Against six measured amorphous oxides with Sn or Mg, HSE06's gaps were on average 31% too narrow, and HISS's and DD-PBE0's 12 and 15% off (root mean squares). What follows is of the same method in oxides of In, Ga and Zn alone. We found no measured thermodynamic level or formation energy of this defect in an amorphous film, so those and their trends with composition are unchecked. In crystalline ZnO, each method makes the vacancy deep, with no stable +1 charge, as is observed. Its filled level's depth there was 32% (1.0 eV) less than its absorption peak's energy in HSE06, which misses our bar of 0.8 eV, and 9 to 11% less in DD-PBE0 and HISS. With no bar set, 53 neutral vacancies' filled levels in amorphous InGaZnO₄ were compared with the mean optical depths of states in two sorts of transistor, which were put down to vacancies only by comparison with DFT. On average HSE06's were 17 and 31% too shallow, DD-PBE0's 36 and 13% too deep, and HISS's within 15%. HSE06's gap of amorphous InGaZnO₄ is 21% under measured ones, and DD-PBE0's and HISS's are 8 to 9% over.", "cell": {"atoms": "In50 Si10 O95", "side_Å": 12.6, "film's_density_g/cm³": 6.14}, "site": "cell 1, site 111 (In4), an O that was chosen at random, apart from its cell's others", "that_O_in_the_perfect_film": {"its_metals_(and_how_many_O_each_has)": "In at 2.08 Å (4 O), In at 2.17 Å (6 O), In at 2.26 Å (6 O), In at 2.53 Å (7 O)", "Bader_charge_e": -1.25, "electron's_potential_energy_over_the_mean_at_O_eV": 0.21, "atoms_within_3.5_Å_xyz": "O 0.00 0.00 0.00; In -1.87 -0.82 0.40; In 1.30 -1.16 -1.28; In 0.13 1.91 -1.21; In 0.44 0.60 2.42; O 0.19 2.36 1.12; O 0.05 0.21 -2.68; O -1.81 0.53 2.11; O 0.00 -1.83 2.22; O 2.99 -0.02 -0.61; O 1.86 -2.50 0.33; Si 1.55 -2.11 1.86; O -0.21 -2.62 -1.85; O 2.27 -0.67 2.37; In -1.90 2.56 1.39; O -1.71 2.93 -0.83"}, "cell's_gap_eV": {"r²SCAN": 1.48, "HSE06": 2.46, "DD-PBE0": 3.38, "HISS": 3.41, "HSE06, relaxed": 2.51}, "calculated_static_permittivity_in_the_correction": 13.7, "charges": [{"charge": "+2", "starting_structures": "27, of which 5 went to another place or bonding", "has_settled_at_another_O_site": {"its_metals_(and_how_many_O_each_has)": "In at 2.15 Å (6 O), In at 2.18 Å (4 O), In at 2.27 Å (5 O), In at 2.28 Å (7 O)", "Bader_charge_e": -1.28, "electron's_potential_energy_over_the_mean_at_O_eV": -0.01}, "from_the_chosen_site_Å": 2.83, "film's_change": {"furthest_move": "O by 2.85 Å", "move_over_0.5_Å": "2 O and 3 In", "bonds_broken": "4 In–O", "bonds_made": "6 In–O"}, "atoms_within_3.5_Å_xyz": "In -0.06 2.03 -0.85; O -0.40 1.93 1.23; In 2.48 0.10 0.53; O 1.98 1.63 -0.82; In -0.16 0.53 2.69; O 1.51 -0.51 2.25; O 1.50 -0.53 -2.35; O 1.86 -2.25 0.18; O -2.19 1.98 -0.87; In -0.10 -1.86 -2.75; O -3.33 -0.86 0.23; O -1.81 -0.58 -2.90", "formation_energy_eV": {"r²SCAN": 2.24, "HSE06": 2.22, "DD-PBE0": 3.02, "HISS": 3.17, "HSE06, relaxed": 2.31}, "of_which_the_images'_correction_in_r²SCAN_eV": 0.3, "a_lower_form_one_hop_away": {"hop": "the vacancy moves", "barrier_in_r²SCAN_eV": 0.67, "formation_energy_eV": {"r²SCAN": 1.35, "HSE06": 1.36, "DD-PBE0": 2.17, "HISS": 2.31, "HSE06, relaxed": 1.44}}, "formation_energy_at_the_chosen_site,_before_it_settles_eV": {"r²SCAN": 2.35, "HSE06": 2.35, "DD-PBE0": 3.16, "HISS": 3.36, "HSE06, relaxed": 2.47}}, {"charge": "+1", "starting_structures": "3, of which 2 gave electrons to the conduction band", "trapped_electrons": {"of_the_highest_filled_level": "In with 3 O has 30% (and gains 0.41 e)"}, "film's_change": {"furthest_move": "O by 0.44 Å"}, "trapped_electrons'_Kohn–Sham_level_eV": {"r²SCAN": -0.28, "HSE06": -0.63, "DD-PBE0": -1.41, "HISS": -1.02, "HSE06, relaxed": -0.71}, "formation_energy_eV": {"r²SCAN": 2.87, "HSE06": 2.76, "DD-PBE0": 3.22, "HISS": 3.53, "HSE06, relaxed": 2.82}, "of_which_the_images'_correction_in_r²SCAN_eV": 0.13}, {"charge": "0", "starting_structures": "35, of which 9 gave electrons to the conduction band", "trapped_electrons": {"of_the_highest_filled_level": "In with 3 O has 28% (and gains 0.72 e)"}, "film's_change": {"furthest_move": "O by 0.37 Å"}, "atoms_within_3.5_Å_xyz": "In -1.82 -0.88 0.26; In 1.37 -1.21 -1.33; O 0.28 2.05 0.93; O 0.07 0.18 -2.40; In 0.15 2.08 -1.37; In 0.45 0.56 2.61; O -1.73 0.52 2.17; O 0.09 -1.71 2.26; O 2.96 0.00 -0.59; O 1.87 -2.45 0.32; O -0.20 -2.64 -1.82; Si 1.62 -2.08 1.87; In -1.85 2.47 1.34; O 2.37 -0.67 2.42", "trapped_electrons'_Kohn–Sham_level_eV": {"r²SCAN": -0.05, "HSE06": -0.34, "DD-PBE0": -1.06, "HISS": -0.55, "HSE06, relaxed": -0.59}, "formation_energy_eV": {"r²SCAN": 2.99, "HSE06": 2.77, "DD-PBE0": 2.87, "HISS": 3.36, "HSE06, relaxed": 2.77}}], "level_(+2/0)_from_the_conduction_edge_eV": {"r²SCAN": 0.38, "HSE06": 0.27, "DD-PBE0": -0.07, "HISS": 0.09, "HSE06, relaxed": 0.23}, "that_level_with_the_lower_forms_one_hop_away_eV": {"r²SCAN": 0.82, "HSE06": 0.7, "DD-PBE0": 0.35, "HISS": 0.52, "HSE06, relaxed": 0.66}, "stable_charge_at_the_conduction_edge,_before_any_hop": {"r²SCAN": "+2", "HSE06": "+2", "DD-PBE0": "0", "HISS": "+2", "HSE06, relaxed": "+2"}, "those_methods_agree_on_it": false, "levels_with_every_charge_at_the_chosen_site_eV": {"(+2/0)": {"r²SCAN": 0.32, "HSE06": 0.21, "DD-PBE0": -0.14, "HISS": 0.0, "HSE06, relaxed": 0.15}, "(+2/+1)": {"r²SCAN": 0.51, "HSE06": 0.42, "DD-PBE0": 0.06, "HISS": 0.17, "HSE06, relaxed": 0.36}, "(+1/0)": {"r²SCAN": 0.13, "HSE06": 0.0, "DD-PBE0": -0.34, "HISS": -0.17, "HSE06, relaxed": -0.06}}, "correlation_energy_U_there,_the_second_electron's_level_less_the_first's_eV": {"r²SCAN": -0.39, "HSE06": -0.41, "DD-PBE0": -0.4, "HISS": -0.35, "HSE06, relaxed": -0.42}, "repeats": [{"method": "Exact exchange with RPA correlation in our DFT code, on r²SCAN's orbitals, with a screening cutoff of 200 eV and at the same k-point and structures. The program warns of so coarse a mesh, but in one InGaZnO₄ cell a 2×2×2 one moved a level and two barriers by under 0.01 eV (about 1% of a barrier). The gap and the edge are G₀W₀'s, on r²SCAN, with a 2×2×2 mesh and a screening cutoff of 100 eV, and the images' correction is r²SCAN's.", "cell's_gap_eV": 2.72, "level_(+2/0)_from_the_conduction_edge_eV": -0.03}], "notes": ["At charge +2, the film doesn't go back once the defect is undone, but in r²SCAN stays 0.08 eV over where it began.", "At charge +1, in r²SCAN, the highest filled level lies over the conduction edge or within 0.6 eV of it, so in a larger cell the band may take its electrons.", "At charge 0, in r²SCAN, the highest filled level lies over the conduction edge or within 0.3 eV of it, so in a larger cell the band may take its electrons.", "At charge 0, r²SCAN's search found a way under 0.2 eV high on which it gives electrons to the conduction band.", "In DD-PBE0, the other charge is the stable one after that hop."], "note_on_the_runs": "A run of rough relaxations has up to four, with the time of all and the steps of the longest.", "run_times": ["rough r²SCAN relaxations of a search, in our DFT code, 35 runs (154 to 155 atoms): 91 to 1,020 s each on 4 vCPUs (AMD EPYC, Intel Xeon).", "relaxations with a learned potential, and not DFT, 2 runs (154 atoms): 6 to 7 s each on one shared H100.", "r²SCAN relaxation and single point, in our DFT code, 6 runs (154 to 155 atoms): 134 to 459 s each on 8 vCPUs (AMD EPYC, AMD EPYC 9755, Intel Xeon).", "single points in HSE06, DD-PBE0, HISS, with the search for lower states, in our DFT code, 5 runs (154 to 155 atoms): 36 to 97 s each on one H100.", "HSE06 relaxation and single point, in our DFT code, 5 runs (154 to 155 atoms): 22 to 38 s each on one H100.", "the molecule O₂ in each method, in our DFT code (2 atoms): 195 s on 8 vCPUs (AMD EPYC).", "r²SCAN force constants by finite differences, in our DFT code (155 atoms): 390 s on 8 vCPUs (Intel Xeon).", "single point with r²SCAN, then GW, in our DFT code (155 atoms): 35 s on one H100.", "single point with r²SCAN, then the RPA, in our DFT code, 2 runs (154 atoms): 79 to 82 s each on one H100.", "single points in r²SCAN, HSE06, DD-PBE0, HISS, with the search for lower states, in our DFT code (155 atoms): 99 s on one H100.", "single points in HSE06, with the search for lower states, in our DFT code (155 atoms): 33 s on one H100."]}